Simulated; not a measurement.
{"formula": "KLiPbO2", "space_group": "C2/m", "property": "effective masses", "method": {"name": "r²SCAN+rVV10 without spin–orbit coupling or phonons, as the bare bands' conductivity masses, averaged over each edge's carriers at 300 K", "program": "The DFT code and BoltzTraP2 26.3.1", "known_error": "In our tests against HSE06 with spin–orbit coupling, r²SCAN's mean masses were 8% off for the electrons of 12 semiconductors and 13% off for the holes of nine, which were mostly too light."}, "notes": ["The layers lie in the ab plane.", "A carrier's mass is the harmonic mean over directions.", "The distance to the next band is the least at one k-point, among the states within 0.1 eV of the edge.", "Spin–orbit coupling on its heavy atoms can change the masses markedly.", "Coordinates of k are in the reciprocal axes of the conventional cell.", "The remaining notes are on the crystal's structure and ground state.", "The gap in r²SCAN+rVV10 is typically 20 to 30% too narrow, by our tests."], "values": {"electron_mass_mₑ": 0.99, "electron_masses_by_direction_mₑ": {"along b": 0.73, "at 11° from a": 0.78, "at 11° from the normal to the ab plane": 2.6}, "electron_mass_within_layers_mₑ": 0.76, "electron_density_of_states_mass_mₑ": 1.1, "effective_density_of_conduction_states_at_300_K_per_cm3": 2.9e+19, "conduction_bottom_at": "Γ", "distance_to_the_next_conduction_band_eV": 0.86, "hole_mass_mₑ": 2.5, "hole_masses_by_direction_mₑ": {"at 19° from the normal to the ab plane": 1.3, "along b": 3.2, "at 19° from a": 9.0}, "hole_mass_within_layers_mₑ": 4.1, "hole_density_of_states_mass_mₑ": 5.0, "effective_density_of_valence_states_at_300_K_per_cm3": 2.8e+20, "valence_top_at": "near k = (1, 0.3, 0)", "distance_to_the_next_valence_band_eV": 0.27}, "structure": {"cell": {"a": 13.669, "b": 3.4, "c": 9.639, "beta": 129.32}, "sites": [["K", "4i", -0.0095, 0, 0.1613], ["Li", "4i", 0.2514, 0, 0.9167], ["Pb", "4i", 0.3078, 0, 0.3598], ["O", "4i", 0.3294, 0, 0.8005], ["O", "4i", 0.3373, 0, 0.1664]], "relaxed_in": "r²SCAN+rVV10", "starting_structure": "a calculated one, made by putting other elements into a structure from the Materials Project or the Crystallography Open Database and relaxing it with the learned potential PET-OMat"}, "ground_state": {"method": "r²SCAN+rVV10", "program": "dft", "energy_above_hull_meV_per_atom": 27, "magnetic_order": "none"}, "run_times": {"this_property": ["r²SCAN+rVV10 single point with band energies, 5 runs (10 atoms, 60 k-points): from 5 s (bands at 95 k-points) to 14 s (bands at 263 k-points) on 16 vCPUs, summing to 50 s.", "BoltzTraP2, band interpolation and Boltzmann transport (10 atoms, 4 bands, 613 irreducible k-points): 8 s on 4 vCPUs (AMD EPYC).", "Together these used 14 vCPU-minutes."]}}